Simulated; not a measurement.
{"formula": "CaFeO3", "space_group": "P-1", "property": "magnetic ground state among collinear orders", "method": {"name": "r²SCAN+U (U = 2.5 eV on Fe)", "program": "dft", "known_error": "On oxides and halides with a U in our tests, it told rightly whether a magnet has a net moment or is an antiferromagnet in 158 of 184, missed measured ordered moments by 0.3 μB on average, and gave an order to 10 of 11 that really have none. Its competing phases and elements may have used any of our builds. Put on one zero, their energies agreed within 0.13 meV per atom in nine of ten, but about one magnetic run in fifty ended in another state."}, "notes": ["The moments are spins alone, and a site's is that within a sphere whose radius is about 0.4 of its atom's shortest bond.", "A label such as Fe1 counts that element's sites, in the structure's order.", "In our tests on oxides, the gap in r²SCAN with a U missed measured ones by 0.5 eV on average, and was about as often too wide as too narrow."], "caution": "Some of these results are doubtful; see the notes after them.", "values": {"magnetic_order": "antiferromagnetic", "kind_of_order_is_decided_in_this_method": true, "net_moment_μB_per_formula_unit": 0.0, "site_moments_μB": {"Fe1": [3.21, -3.21], "Fe2": [3.2, -3.2], "O2": [0.06, -0.06], "O3": [0.06, -0.06]}, "list_of_orders": [{"order": "the ground state's order (spins opposed in all of the Fe1–Fe2 pairs at 2.56 Å, all of the Fe1–Fe1 pairs at 5.39 Å and all of the Fe1–Fe2 pairs at 5.44 Å)", "energy_meV_per_magnetic_atom": -67}, {"order": "spins opposed in all of the Fe1–Fe2 pairs at 2.56 Å, none of the Fe1–Fe1 pairs at 5.39 Å and none of the Fe1–Fe2 pairs at 5.44 Å", "energy_meV_per_magnetic_atom": -67}, {"order": "spins opposed in all of the Fe1–Fe2 pairs at 2.56 Å, all of the Fe1–Fe1 pairs at 5.39 Å and none of the Fe1–Fe2 pairs at 5.44 Å", "energy_meV_per_magnetic_atom": -67}, {"order": "parallel spins", "energy_meV_per_magnetic_atom": 0}]}, "structure": {"cell": {"a": 5.072, "b": 5.363, "c": 5.576, "alpha": 62.11, "beta": 73.2, "gamma": 85.7}, "sites": [["Ca", "2i", 0.2016, 0.6639, 0.6535], ["Fe", "1a", 0, 0, 0], ["Fe", "1d", 0.5, 0, 0], ["O", "2i", 0.1772, 0.0626, 0.2274], ["O", "2i", 0.1881, 0.6829, 0.0714], ["O", "2i", 0.3692, 0.2166, 0.697]], "relaxed_in": "r²SCAN+U (U = 2.5 eV on Fe)", "starting_structure": "a guess, made by putting other elements into a known structure and scaling its cell"}, "ground_state": {"method": "r²SCAN+U", "program": "dft", "energy_above_hull_meV_per_atom": 137}, "notes_on_the_results": {"notes": ["By their coarse meshes of k-points, the list's energies can be several meV off.", "The crystal's relaxation began in space group P6_3/mmc with 10 atoms in the primitive cell, and didn't keep that symmetry.", "The crystal lies 137 meV per atom above another structure of this formula, one from the Materials Project in space group Pnma.", "Spins are opposed in all of the Fe1–Fe2 pairs at 2.54 Å. The spins form alternating (2 −1 0) layers, 2.2 Å apart. In the usual hexagonal axes of the undistorted crystal, they are (102) layers.", "This is the lowest state found from 27 collinear starts. The list's distances and energies, per Fe, are from rougher runs with fewer k-points, on one structure close to the final one. With the two compared states relaxed and with the full k-points, this state lies 73 meV per Fe below parallel spins. The list leaves out further states, from −67 up.", "The electrons with a U may settle in several states, and this is the lowest that a search found in this cell."]}}